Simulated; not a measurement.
{"material": "amorphous Hf₁O₁.₂₂N₀.₅₂ on Si₃Ge", "family": "amorphous insulators on silicon, germanium and other cubic channels", "design": {"channel": "Si3Ge", "host": "Hf", "guest": "Hf", "share": 0.5, "nitrogen": 0.3}, "what": "one periodic stack of amorphous Hf₁O₁.₂₂N₀.₅₂ and Si₃Ge(001), with two interfaces", "formula": "Hf42Ge24N26O61Si64", "method": "A stack is periodic, with two abrupt interfaces on Si₃Ge(001), and has no native oxide, interlayer, hydrogen or fixed charge. The insulator has just enough extra anions to take the electrons of the faces' cut bonds. The channel is an unstrained, ordered cell of eight atoms, and not a random alloy. The insulator was melted and quenched between the faces by the learned potential PET-MAD, with every mass set to 25 u, under restraints that keep the channel whole, its back bonds free of anions, the anions apart and the film unpolarised. Then r²SCAN relaxed it for up to about eight steps at one k-point, with the channel's inner planes held, and lined up the two sides by the potentials at their atoms. The insulator's edges are medians over 6 cells of the glass alone, which PET-MAD quenched and r²SCAN relaxed. They are from PBE0 with 1/ε∞ of exact exchange, in one snapshot of PET-MAD's zero-point and 300 K vibrations. The channel's edges are HSE06's at r²SCAN's lattice, with the valence edge raised as spin–orbit coupling raises r²SCAN's. The code is our DFT code, but for the channel's lattice and spin–orbit shift and the glass's ε∞, which are VASP's.", "check_against_measurements": {"summary": "This method failed its check, against internal photoemission from one group on 12 channels and photoemission from seven groups on silicon. Between channels, a change in the insulator's conduction edge over the channel's valence edge was 0.68 eV off (root mean square), where 0.5 was allowed and predicting no change gives 0.70. A change of insulator was 0.69 eV off for electrons, against 0.64, and 0.87 for holes, against 0.92. Without silica, both were about twice as far off as predicting no change. Against internal photoemission, the conduction edges of insulators other than silica lay 0.5 eV too low on silicon, on average, and 0.5 eV too high on germanium. Barriers for holes were 0.7 eV too high on average, and Al₂O₃'s and HfO₂'s on silicon 0.9 to 2.3 eV too high. Nine of the alloy channels weren't compared, SiGe among them. The channel's gap, which the barrier for electrons subtracts, is unchecked, as are the density, the permittivity and the bonds.", "properties": {}}, "caveats": ["The potential feels no long-range field, and it sets where the ions near the interface end up, and so the interface's dipole. Melting eight pairs again in r²SCAN moved their mean barriers by up to 0.7 eV, and the standard errors leave that out.", "A stack has a gap if r²SCAN gives it over 0.3 eV at its one k-point. The others are averaged in, and the mean is unsound if they are the majority.", "By our own rule, a cell is partly crystallised if its cations' strongest Bragg peak is over half a perfect crystal's. Glassy ones have 0.15 to 0.4 of it, and some lie between.", "The hybrid's gaps of these glasses can miss those of real films by about 2 eV either way. Silica's is 9.9 eV against a measured 8.9 (Afanas'ev and Stesmans, 2000)."], "against_photoemission": "This very pair wasn't compared. In the check's HfO₂ on Si, the insulator's conduction edge over the channel's valence edge is 0.65 eV below the median of 3 series of measurements (whose values span 0.1 eV), and the barrier for holes is 1.12 eV above the median of 6 series of measurements (whose values span 0.6 eV). Nitrogen moves the valence edge, and this design may miss by another amount.", "this_stack": {"electron_barrier_ev": 1.842, "hole_barrier_ev": 1.552, "r2scan_gap_at_one_k_point_ev": 0.343}, "mean_of_all_stacks": {"electron_barrier_ev": 1.477, "hole_barrier_ev": 1.916, "percent_with_a_gap": 70.0}, "partly_crystallised": false, "strongest_bragg_peak_of_the_cations": 0.263, "mean_atom_of_the_channel_faces": {"bonds_to_insulator_anions": 1.875, "bonds_to_insulator_cations": 0.0, "bonds_along_the_face": 0.125, "share_with_under_four_bonds": 0.0}, "largest_force_left_ev_angstrom": 0.154, "quench_ps": 13.8, "structure_from_learned_potential": {"lattice_angstrom": [[10.99, 0.0, 0.0], [0.0, 10.99, 0.0], [0.0, 0.0, 29.798]], "sites_fractional": [["Si", 0.032, 0.0306, 0.4602], ["Si", 0.2066, 0.1935, 0.4653], ["Si", 0.0342, 0.5168, 0.465], ["Si", 0.2437, 0.7084, 0.4661], ["Si", 0.5144, 0.0155, 0.4587], ["Si", 0.7271, 0.2131, 0.4641], ["Si", 0.5255, 0.509, 0.4513], ["Si", 0.7268, 0.7217, 0.4637], ["Ge", 0.1261, 0.3623, 0.4191], ["Si", 0.3675, 0.1213, 0.4163], ["Ge", 0.1338, 0.8669, 0.4212], ["Si", 0.3731, 0.6173, 0.4119], ["Ge", 0.6322, 0.3566, 0.4124], ["Si", 0.8794, 0.1262, 0.4159], ["Ge", 0.6242, 0.8682, 0.4166], ["Si", 0.8816, 0.6211, 0.4202], ["Si", 0.9973, 0.2509, 0.3692], ["Ge", 0.2484, 0.9948, 0.3693], ["Si", 0.0003, 0.7494, 0.3721], ["Ge", 0.2467, 0.4915, 0.3682], ["Si", 0.4921, 0.2453, 0.3686], ["Ge", 0.7523, 0.998, 0.3699], ["Si", 0.4973, 0.7482, 0.3686], ["Ge", 0.7553, 0.4993, 0.3698], ["Si", 0.1236, 0.1264, 0.3227], ["Si", 0.3764, 0.3736, 0.3227], ["Si", 0.1236, 0.6264, 0.3227], ["Si", 0.3764, 0.8736, 0.3227], ["Si", 0.6236, 0.1264, 0.3227], ["Si", 0.8764, 0.3736, 0.3227], ["Si", 0.6236, 0.6264, 0.3227], ["Si", 0.8764, 0.8736, 0.3227], ["Si", 0.9986, 0.0014, 0.2776], ["Si", 0.2514, 0.2486, 0.2776], ["Si", 0.9986, 0.5014, 0.2776], ["Si", 0.2514, 0.7486, 0.2776], ["Si", 0.4986, 0.0014, 0.2776], ["Si", 0.7514, 0.2486, 0.2776], ["Si", 0.4986, 0.5014, 0.2776], ["Si", 0.7514, 0.7486, 0.2776], ["Ge", 0.1236, 0.3736, 0.2315], ["Si", 0.3764, 0.1264, 0.2315], ["Ge", 0.1236, 0.8736, 0.2315], ["Si", 0.3764, 0.6264, 0.2315], ["Ge", 0.6236, 0.3736, 0.2315], ["Si", 0.8764, 0.1264, 0.2315], ["Ge", 0.6236, 0.8736, 0.2315], ["Si", 0.8764, 0.6264, 0.2315], ["Si", 0.9986, 0.2486, 0.1844], ["Ge", 0.2514, 0.0014, 0.1844], ["Si", 0.9986, 0.7486, 0.1844], ["Ge", 0.2514, 0.5014, 0.1844], ["Si", 0.4986, 0.2486, 0.1844], ["Ge", 0.7514, 0.0014, 0.1844], ["Si", 0.4986, 0.7486, 0.1844], ["Ge", 0.7514, 0.5014, 0.1844], ["Si", 0.1236, 0.1264, 0.1383], ["Si", 0.3764, 0.3736, 0.1383], ["Si", 0.1236, 0.6264, 0.1383], ["Si", 0.3764, 0.8736, 0.1383], ["Si", 0.6236, 0.1264, 0.1383], ["Si", 0.8764, 0.3736, 0.1383], ["Si", 0.6236, 0.6264, 0.1383], ["Si", 0.8764, 0.8736, 0.1383], ["Si", 0.9955, 0.0087, 0.094], ["Si", 0.2506, 0.2537, 0.0885], ["Si", 0.9959, 0.5069, 0.0925], ["Si", 0.2577, 0.7453, 0.0957], ["Si", 0.4996, 0.0038, 0.0898], ["Si", 0.7506, 0.2448, 0.0918], ["Si", 0.5002, 0.4982, 0.0914], ["Si", 0.7475, 0.748, 0.0914], ["Ge", 0.1218, 0.3927, 0.0426], ["Si", 0.379, 0.1309, 0.0405], ["Ge", 0.129, 0.8767, 0.0565], ["Si", 0.3823, 0.6327, 0.0457], ["Ge", 0.6225, 0.3643, 0.0446], ["Si", 0.8817, 0.1329, 0.0431], ["Ge", 0.6289, 0.8768, 0.0425], ["Si", 0.8708, 0.6246, 0.0442], ["Si", 0.9856, 0.2803, 0.9976], ["Ge", 0.2583, 0.9768, 0.0012], ["Si", 0.0002, 0.766, 0.0097], ["Ge", 0.2249, 0.5637, 0.9933], ["Si", 0.507, 0.2435, 0.99], ["Ge", 0.7904, 0.9723, 0.9944], ["Si", 0.4883, 0.7704, 0.9952], ["Ge", 0.7665, 0.4699, 0.9956], ["N", 0.4732, 0.1416, 0.8603], ["O", 0.7292, 0.9492, 0.9388], ["Hf", 0.4217, 0.9327, 0.8434], ["O", 0.8124, 0.3784, 0.7997], ["Hf", 0.8499, 0.8988, 0.5487], ["Hf", 0.3679, 0.2826, 0.8866], ["N", 0.1818, 0.9629, 0.9474], ["O", 0.6657, 0.4961, 0.949], ["N", 0.3877, 0.6949, 0.6104], ["O", 0.9579, 0.9759, 0.5041], ["Hf", 0.0363, 0.4892, 0.6622], ["Hf", 0.0722, 0.0865, 0.9151], ["N", 0.4135, 0.8646, 0.6986], ["Hf", 0.2742, 0.5735, 0.8631], ["Hf", 0.6323, 0.4533, 0.849], ["O", 0.8221, 0.5805, 0.74], ["Hf", 0.5572, 0.9405, 0.733], ["Hf", 0.7073, 0.7885, 0.9049], ["O", 0.3355, 0.5937, 0.7982], ["Hf", 0.9455, 0.4784, 0.7753], ["O", 0.3266, 0.7941, 0.8722], ["Hf", 0.0858, 0.08, 0.6324], ["Hf", 0.119, 0.5522, 0.5599], ["N", 0.702, 0.8162, 0.7369], ["N", 0.3108, 0.6088, 0.9412], ["Hf", 0.9335, 0.024, 0.8233], ["O", 0.886, 0.1248, 0.9267], ["N", 0.6214, 0.1107, 0.4786], ["O", 0.7617, 0.8293, 0.8441], ["Hf", 0.5464, 0.0643, 0.5526], ["Hf", 0.9112, 0.3222, 0.5546], ["O", 0.1211, 0.6748, 0.885], ["O", 0.7428, 0.2673, 0.63], ["Hf", 0.9479, 0.6163, 0.8759], ["N", 0.6199, 0.5357, 0.6823], ["O", 0.7934, 0.4464, 0.5715], ["O", 0.2372, 0.1998, 0.6156], ["Hf", 0.5416, 0.4622, 0.7425], ["O", 0.1077, 0.6957, 0.9786], ["O", 0.5568, 0.3357, 0.8003], ["N", 0.7729, 0.2918, 0.5096], ["Hf", 0.2427, 0.4688, 0.7557], ["N", 0.8615, 0.5561, 0.6475], ["Hf", 0.3305, 0.3047, 0.5711], ["O", 0.585, 0.1558, 0.9575], ["O", 0.7168, 0.756, 0.628], ["O", 0.0798, 0.5691, 0.7297], ["O", 0.8626, 0.711, 0.9223], ["O", 0.7349, 0.6011, 0.8616], ["O", 0.7559, 0.7562, 0.5163], ["O", 0.8499, 0.1241, 0.7612], ["O", 0.6688, 0.3276, 0.7271], ["O", 0.2105, 0.1854, 0.8852], ["O", 0.4555, 0.9664, 0.5053], ["Hf", 0.356, 0.8665, 0.6335], ["Hf", 0.6211, 0.3846, 0.5446], ["Hf", 0.3636, 0.7395, 0.7508], ["O", 0.2452, 0.2347, 0.5157], ["O", 0.0443, 0.4156, 0.5987], ["O", 0.985, 0.1989, 0.8544], ["Hf", 0.4198, 0.6155, 0.5505], ["O", 0.3848, 0.3427, 0.7388], ["Hf", 0.4253, 0.1951, 0.7859], ["O", 0.6107, 0.5709, 0.7895], ["O", 0.367, 0.8496, 0.9786], ["O", 0.6234, 0.6151, 0.4666], ["N", 0.9357, 0.65, 0.808], ["O", 0.1839, 0.3888, 0.692], ["Hf", 0.8424, 0.9546, 0.7186], ["O", 0.9318, 0.724, 0.5733], ["N", 0.2855, 0.4865, 0.5581], ["Hf", 0.0235, 0.7931, 0.6317], ["N", 0.9341, 0.0819, 0.6771], ["N", 0.8778, 0.366, 0.9699], ["O", 0.0303, 0.9533, 0.8703], ["N", 0.9371, 0.7965, 0.6929], ["Hf", 0.223, 0.7866, 0.9274], ["O", 0.9208, 0.8865, 0.7771], ["Hf", 0.0274, 0.7464, 0.7532], ["O", 0.1149, 0.629, 0.6248], ["Hf", 0.4855, 0.5241, 0.9421], ["O", 0.9693, 0.4316, 0.875], ["N", 0.194, 0.8198, 0.7534], ["O", 0.3823, 0.1178, 0.7219], ["Hf", 0.3031, 0.2529, 0.68], ["N", 0.6988, 0.2891, 0.8748], ["O", 0.4307, 0.3379, 0.9548], ["Hf", 0.7582, 0.398, 0.6754], ["O", 0.4892, 0.4547, 0.5005], ["N", 0.7191, 0.0133, 0.5707], ["O", 0.3947, 0.3782, 0.6377], ["O", 0.9216, 0.8743, 0.9864], ["O", 0.9381, 0.9445, 0.6058], ["N", 0.3807, 0.5715, 0.7138], ["Hf", 0.4542, 0.5515, 0.6493], ["N", 0.4636, 0.4811, 0.8778], ["Hf", 0.7663, 0.6239, 0.5882], ["Hf", 0.7149, 0.2199, 0.7967], ["O", 0.3453, 0.7305, 0.5049], ["O", 0.1378, 0.503, 0.8161], ["O", 0.3168, 0.0463, 0.8006], ["O", 0.3021, 0.3123, 0.8185], ["O", 0.7594, 0.0779, 0.84], ["N", 0.5052, 0.2484, 0.5612], ["O", 0.5657, 0.9213, 0.8834], ["O", 0.5843, 0.1015, 0.7701], ["O", 0.0768, 0.0703, 0.7754], ["Hf", 0.8646, 0.2913, 0.9041], ["N", 0.1703, 0.9096, 0.6329], ["O", 0.0055, 0.4445, 0.5138], ["O", 0.0819, 0.2218, 0.9629], ["O", 0.0744, 0.3295, 0.7741], ["N", 0.1286, 0.6231, 0.4888], ["N", 0.5824, 0.5493, 0.5781], ["Hf", 0.0088, 0.1939, 0.729], ["O", 0.5558, 0.7134, 0.9495], ["O", 0.9302, 0.3652, 0.7037], ["N", 0.4812, 0.8477, 0.7882], ["O", 0.6956, 0.0145, 0.6815], ["O", 0.2245, 0.4154, 0.8907], ["N", 0.1599, 0.1336, 0.695], ["Hf", 0.2304, 0.0051, 0.743], ["Hf", 0.7935, 0.093, 0.6284], ["Hf", 0.6365, 0.0958, 0.8948], ["O", 0.4457, 0.9908, 0.6008], ["Hf", 0.7483, 0.7036, 0.7968], ["O", 0.9572, 0.1734, 0.59], ["Hf", 0.1202, 0.3245, 0.8444], ["Hf", 0.7566, 0.6856, 0.6881]]}, "structure_after_r2scan": {"lattice_angstrom": [[10.99, 0.0, 0.0], [0.0, 10.99, 0.0], [0.0, 0.0, 29.798]], "sites_fractional": [["Si", 0.0336, 0.0362, 0.4627], ["Si", 0.2027, 0.1946, 0.4673], ["Si", 0.0334, 0.5195, 0.4665], ["Si", 0.2437, 0.7094, 0.469], ["Si", 0.5106, 0.0153, 0.4592], ["Si", 0.7251, 0.2133, 0.4671], ["Si", 0.5317, 0.5102, 0.4561], ["Si", 0.7245, 0.7293, 0.4612], ["Ge", 0.1245, 0.3635, 0.4198], ["Si", 0.3646, 0.126, 0.4168], ["Ge", 0.1329, 0.869, 0.4226], ["Si", 0.3755, 0.6152, 0.4147], ["Ge", 0.6325, 0.3606, 0.4134], ["Si", 0.8786, 0.1259, 0.4165], ["Ge", 0.6189, 0.8696, 0.4141], ["Si", 0.8807, 0.6233, 0.4203], ["Si", 0.9965, 0.2504, 0.3694], ["Ge", 0.2487, 0.9957, 0.3697], ["Si", 0.0015, 0.7502, 0.3727], ["Ge", 0.248, 0.4923, 0.3698], ["Si", 0.4931, 0.2464, 0.3699], ["Ge", 0.7517, 0.9995, 0.3701], ["Si", 0.4941, 0.7453, 0.3684], ["Ge", 0.7564, 0.5006, 0.37], ["Si", 0.1236, 0.1264, 0.3227], ["Si", 0.3764, 0.3736, 0.3227], ["Si", 0.1236, 0.6264, 0.3227], ["Si", 0.3764, 0.8736, 0.3227], ["Si", 0.6236, 0.1264, 0.3227], ["Si", 0.8764, 0.3736, 0.3227], ["Si", 0.6236, 0.6264, 0.3227], ["Si", 0.8764, 0.8736, 0.3227], ["Si", 0.9986, 0.0014, 0.2776], ["Si", 0.2514, 0.2486, 0.2776], ["Si", 0.9986, 0.5014, 0.2776], ["Si", 0.2514, 0.7486, 0.2776], ["Si", 0.4986, 0.0014, 0.2776], ["Si", 0.7514, 0.2486, 0.2776], ["Si", 0.4986, 0.5014, 0.2776], ["Si", 0.7514, 0.7486, 0.2776], ["Ge", 0.1236, 0.3736, 0.2315], ["Si", 0.3764, 0.1264, 0.2315], ["Ge", 0.1236, 0.8736, 0.2315], ["Si", 0.3764, 0.6264, 0.2315], ["Ge", 0.6236, 0.3736, 0.2315], ["Si", 0.8764, 0.1264, 0.2315], ["Ge", 0.6236, 0.8736, 0.2315], ["Si", 0.8764, 0.6264, 0.2315], ["Si", 0.9986, 0.2486, 0.1844], ["Ge", 0.2514, 0.0014, 0.1844], ["Si", 0.9986, 0.7486, 0.1844], ["Ge", 0.2514, 0.5014, 0.1844], ["Si", 0.4986, 0.2486, 0.1844], ["Ge", 0.7514, 0.0014, 0.1844], ["Si", 0.4986, 0.7486, 0.1844], ["Ge", 0.7514, 0.5014, 0.1844], ["Si", 0.1236, 0.1264, 0.1383], ["Si", 0.3764, 0.3736, 0.1383], ["Si", 0.1236, 0.6264, 0.1383], ["Si", 0.3764, 0.8736, 0.1383], ["Si", 0.6236, 0.1264, 0.1383], ["Si", 0.8764, 0.3736, 0.1383], ["Si", 0.6236, 0.6264, 0.1383], ["Si", 0.8764, 0.8736, 0.1383], ["Si", 0.9948, 0.0083, 0.0945], ["Si", 0.2481, 0.2567, 0.0894], ["Si", 0.9951, 0.5076, 0.0929], ["Si", 0.2562, 0.7476, 0.0964], ["Si", 0.498, 0.0055, 0.0907], ["Si", 0.7492, 0.2457, 0.0928], ["Si", 0.4997, 0.4987, 0.0921], ["Si", 0.7461, 0.7493, 0.0919], ["Ge", 0.1198, 0.3936, 0.0429], ["Si", 0.3754, 0.1334, 0.042], ["Ge", 0.1273, 0.8772, 0.0565], ["Si", 0.3832, 0.6353, 0.0476], ["Ge", 0.6221, 0.3667, 0.0459], ["Si", 0.8799, 0.1343, 0.0449], ["Ge", 0.6282, 0.881, 0.0441], ["Si", 0.8691, 0.6257, 0.045], ["Si", 0.9811, 0.2802, 0.9997], ["Ge", 0.2547, 0.9815, 0.0022], ["Si", 0.997, 0.7671, 0.01], ["Ge", 0.225, 0.5672, 0.9956], ["Si", 0.5027, 0.249, 0.9933], ["Ge", 0.7884, 0.9776, 0.9962], ["Si", 0.4869, 0.7736, 0.9981], ["Ge", 0.7667, 0.4713, 0.9972], ["N", 0.4645, 0.1419, 0.8648], ["O", 0.7168, 0.9502, 0.9432], ["Hf", 0.418, 0.9391, 0.8446], ["O", 0.7971, 0.3909, 0.802], ["Hf", 0.8464, 0.9089, 0.5493], ["Hf", 0.3604, 0.2846, 0.8897], ["N", 0.1798, 0.9646, 0.9485], ["O", 0.6636, 0.5, 0.9518], ["N", 0.3802, 0.6907, 0.6115], ["O", 0.9652, 0.9908, 0.5086], ["Hf", 0.0259, 0.4906, 0.6644], ["Hf", 0.0624, 0.0868, 0.9159], ["N", 0.4038, 0.863, 0.6985], ["Hf", 0.276, 0.5725, 0.8637], ["Hf", 0.6239, 0.4644, 0.8487], ["O", 0.8267, 0.6074, 0.7454], ["Hf", 0.5418, 0.9529, 0.7316], ["Hf", 0.7041, 0.7914, 0.9049], ["O", 0.3357, 0.5937, 0.7987], ["Hf", 0.9371, 0.4838, 0.7799], ["O", 0.331, 0.7993, 0.8748], ["Hf", 0.0753, 0.0817, 0.6357], ["Hf", 0.12, 0.55, 0.5624], ["N", 0.688, 0.8261, 0.7389], ["N", 0.3112, 0.6121, 0.9445], ["Hf", 0.9075, 0.0079, 0.8274], ["O", 0.871, 0.127, 0.9291], ["N", 0.6183, 0.1102, 0.4775], ["O", 0.781, 0.8524, 0.8475], ["Hf", 0.5372, 0.0593, 0.5543], ["Hf", 0.9111, 0.3261, 0.5552], ["O", 0.1296, 0.6811, 0.8864], ["O", 0.7201, 0.2759, 0.628], ["Hf", 0.9632, 0.6203, 0.8798], ["N", 0.6111, 0.5362, 0.6876], ["O", 0.7964, 0.4528, 0.5712], ["O", 0.2279, 0.1962, 0.6189], ["Hf", 0.5281, 0.4659, 0.7455], ["O", 0.1034, 0.6953, 0.9791], ["O", 0.5439, 0.3423, 0.8032], ["N", 0.7674, 0.2886, 0.5133], ["Hf", 0.2329, 0.4753, 0.7554], ["N", 0.8477, 0.5561, 0.6514], ["Hf", 0.3237, 0.2999, 0.5746], ["O", 0.5804, 0.1608, 0.9612], ["O", 0.6957, 0.7528, 0.6321], ["O", 0.07, 0.57, 0.7314], ["O", 0.8576, 0.7052, 0.9225], ["O", 0.6827, 0.6403, 0.8627], ["O", 0.7564, 0.7856, 0.5097], ["O", 0.8376, 0.1229, 0.7651], ["O", 0.6575, 0.3265, 0.73], ["O", 0.2018, 0.1901, 0.8895], ["O", 0.4501, 0.9648, 0.5049], ["Hf", 0.3443, 0.8627, 0.634], ["Hf", 0.6211, 0.3752, 0.5532], ["Hf", 0.3552, 0.7438, 0.7508], ["O", 0.2378, 0.2335, 0.5182], ["O", 0.0413, 0.417, 0.6006], ["O", 0.978, 0.1993, 0.8586], ["Hf", 0.4202, 0.6111, 0.5525], ["O", 0.3674, 0.3412, 0.7422], ["Hf", 0.4138, 0.1979, 0.7885], ["O", 0.611, 0.5751, 0.7881], ["O", 0.3671, 0.8551, 0.9819], ["O", 0.6247, 0.6211, 0.4706], ["N", 0.9279, 0.6524, 0.8147], ["O", 0.1705, 0.3879, 0.6934], ["Hf", 0.8292, 0.9608, 0.7197], ["O", 0.9095, 0.7344, 0.5759], ["N", 0.2853, 0.4837, 0.5613], ["Hf", 0.0112, 0.7989, 0.6329], ["N", 0.9205, 0.0904, 0.6797], ["N", 0.8768, 0.3674, 0.9713], ["O", 0.0187, 0.9526, 0.8729], ["N", 0.9257, 0.8037, 0.6937], ["Hf", 0.2294, 0.7902, 0.9297], ["O", 0.9038, 0.8794, 0.7777], ["Hf", 0.014, 0.7464, 0.7532], ["O", 0.1008, 0.6322, 0.6258], ["Hf", 0.4848, 0.5275, 0.9434], ["O", 0.9627, 0.4352, 0.8757], ["N", 0.1824, 0.8185, 0.7551], ["O", 0.3748, 0.1137, 0.7247], ["Hf", 0.2924, 0.2507, 0.6831], ["N", 0.6895, 0.2999, 0.8767], ["O", 0.4264, 0.3448, 0.9592], ["Hf", 0.7435, 0.397, 0.6776], ["O", 0.5003, 0.4541, 0.5054], ["N", 0.7119, 0.0177, 0.5725], ["O", 0.3876, 0.3727, 0.6409], ["O", 0.9181, 0.8771, 0.9878], ["O", 0.9297, 0.9534, 0.6082], ["N", 0.3706, 0.5705, 0.715], ["Hf", 0.4479, 0.5477, 0.6503], ["N", 0.4565, 0.4815, 0.8799], ["Hf", 0.761, 0.6236, 0.5939], ["Hf", 0.7038, 0.2268, 0.7986], ["O", 0.3412, 0.7302, 0.509], ["O", 0.1352, 0.5067, 0.8179], ["O", 0.3017, 0.0533, 0.8048], ["O", 0.2973, 0.3137, 0.8239], ["O", 0.7463, 0.089, 0.8438], ["N", 0.4957, 0.2411, 0.5642], ["O", 0.5666, 0.9222, 0.8825], ["O", 0.5731, 0.1071, 0.7741], ["O", 0.0589, 0.0633, 0.7775], ["Hf", 0.856, 0.2931, 0.9047], ["N", 0.1598, 0.9109, 0.6351], ["O", 0.0069, 0.4439, 0.5144], ["O", 0.0741, 0.2106, 0.967], ["O", 0.0606, 0.3309, 0.7782], ["N", 0.1277, 0.6242, 0.4904], ["N", 0.5753, 0.538, 0.5862], ["Hf", 0.9965, 0.1954, 0.7329], ["O", 0.553, 0.7169, 0.953], ["O", 0.9156, 0.3698, 0.7068], ["N", 0.4672, 0.8586, 0.7873], ["O", 0.6829, 0.0227, 0.6825], ["O", 0.216, 0.421, 0.8937], ["N", 0.1486, 0.1345, 0.6994], ["Hf", 0.2157, 0.0052, 0.7477], ["Hf", 0.7833, 0.1018, 0.6292], ["Hf", 0.6293, 0.098, 0.8983], ["O", 0.4379, 0.9853, 0.6018], ["Hf", 0.7446, 0.7208, 0.7996], ["O", 0.9462, 0.1823, 0.5942], ["Hf", 0.1135, 0.3254, 0.8473], ["Hf", 0.7397, 0.6903, 0.6922]]}, "definitions": "The barrier for holes is the channel's valence edge less the insulator's, and that for electrons is the insulator's conduction edge less the channel's. By our own rule, the glass's valence edge passes over one filled level for every 20 anions, which in oxides usually puts it 0.2 to 0.7 eV under the highest, and with nitrogen can put it further. Its conduction edge passes over up to as many empty levels that are spread over fewer than ten atoms.", "run_times": ["r²SCAN and HSE06 on the channel's crystal in our DFT code (8 atoms): 120 s on 16 vCPUs (Intel Xeon).", "melt, quench and vibrations of the glass with PET-MAD, 6 runs (104 atoms): 945 to 2,884 s each on 4 vCPUs (AMD EPYC, Intel Xeon).", "r²SCAN relaxation of the glass in our DFT code, 6 runs (104 atoms): 218 to 362 s each on 16 vCPUs (AMD EPYC, Intel Xeon).", "levels of the glass in our DFT code, once with HSE06 and twice with dielectric-dependent PBE0, 6 runs (104 atoms): 527 to 971 s each on 16 vCPUs (AMD EPYC, Intel Xeon).", "melt and quench of the insulator on the channel with PET-MAD, 10 runs (217 atoms): 574 to 1,238 s each on 16 vCPUs (AMD EPYC, Intel Xeon).", "r²SCAN relaxation of the stack in our DFT code, 10 runs (217 atoms): 210 to 657 s each on 16 vCPUs (AMD EPYC, Intel Xeon)."]}